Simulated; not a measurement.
{"formula": "Cs4PuF7", "space_group": "C2/m", "property": "effective masses", "method": {"name": "r²SCAN without spin–orbit coupling or phonons, as the bare bands' conductivity masses, averaged over each edge's carriers at 300 K", "program": "The DFT code and BoltzTraP2 26.3.1"}, "notes": ["A carrier's mass is the harmonic mean over directions.", "The distance to the next band is the least at one k-point, among the states within 0.1 eV of the edge.", "A density-of-states mass is that of one band with both spins which would hold as many carriers.", "The moments are held in their order, which a real crystal may have lost at 300 K. Another order, even of nearly the same energy, can halve or double a heavy mass.", "Values are capped at 50 mₑ. A heavier mass is only rough, and the interpolation's noise can make it far too light.", "In reality an actinide's 5f bands are much changed by spin–orbit coupling and by correlation, which are left out, so the figures for any edge that is made of them are only a rough guide.", "Coordinates of k are in the reciprocal axes of the conventional cell.", "The remaining notes are on the crystal's structure and ground state.", "A partly filled 5f shell has several states in r²SCAN, and a calculation can end in one that is up to 0.1 eV per atom above the lowest, with another gap and another ranking of the magnetic orders.", "r²SCAN puts the filled 5f levels of plutonium too high and the empty ones too low, so the real gap may be much wider than r²SCAN's, as it was by 1.5 to 2 eV in our tests of three dioxides.", "With spin–orbit coupling a gap in r²SCAN is usually too narrow, so it needn't be nearer the real one than the gap without.", "r²SCAN can choose the wrong magnetic order, or give one to a crystal that really has none."], "caution": "Some of these results are doubtful; see the notes after them.", "structure": {"cell": {"a": 22.012, "b": 4.642, "c": 6.632, "beta": 108.52}, "sites": [["Cs", "4i", 0.2972, 0, 0.8143], ["Cs", "4i", 0.4104, 0, 0.4584], ["Pu", "2a", 0, 0, 0], ["F", "2b", 0, 0.5, 0], ["F", "4i", 0.0464, 0, 0.7433], ["F", "4i", 0.0994, 0, 0.2455], ["F", "4i", 0.2812, 0, 0.2463]], "relaxed_in": "r²SCAN", "starting_structure": "a calculated one from the Alexandria database"}, "values": {"electron_mass_mₑ": 23, "electron_masses_by_direction_mₑ": {"along b": 7.8, "at 6° from the normal to the ab plane": "over 50", "at 6° from a": "over 50"}, "electron_density_of_states_mass_mₑ": 11, "effective_density_of_conduction_states_at_300_K_per_cm3": 8.9e+20, "conduction_bottom_at": "zone-boundary point k = (0.5, 0.5, 0)", "distance_to_the_next_conduction_band_of_its_spin_eV": 0.05, "distance_to_the_conduction_bottom_of_the_other_spin_eV": 0.5, "hole_mass_mₑ": "over 50", "hole_masses_by_direction_mₑ": {"along b": 46, "along c": "over 50", "normal to the bc plane": "over 50"}, "hole_density_of_states_mass_mₑ": 14, "effective_density_of_valence_states_at_300_K_per_cm3": 1.4e+21, "valence_top_at": "zone-boundary point k = (1, 0, −0.5)", "distance_to_the_next_valence_band_of_its_spin_eV": 0.18, "distance_to_the_valence_top_of_the_other_spin_eV": "over 3"}, "ground_state": {"method": "r²SCAN", "program": "dft", "energy_above_hull_meV_per_atom": 73, "magnetic_order": "ferromagnetic", "kind_of_order_is_decided_in_this_method": false}, "notes_on_the_results": {"notes": ["Electrons, whose edge lies at the zone-boundary point k = (0.5, 0.5, 0): 7.84 mₑ along b, 1800 at 6° from the normal to the ab plane and 4500 at 6° from a, with a harmonic mean of 23.4. Their density-of-states mass, that of one band with both spins which would hold as many carriers as all their valleys do, is 10.8 mₑ. At the edge's own wavevector, the next band of its spin lies 0.07 eV higher. Among the states within 0.1 eV of the edge, that vertical distance falls to about 0.05 eV. The other spin's edge lies about 0.50 eV higher.", "Holes, whose edge lies at the zone-boundary point k = (1, 0, −0.5): 46.5 mₑ along b, 1600 along c and 75000 normal to the bc plane, with a harmonic mean of 140. Their density-of-states mass, that of one band with both spins which would hold as many carriers as all their valleys do, is 14.4 mₑ. At the edge's own wavevector, the next band of its spin lies 0.19 eV lower. Among the states within 0.1 eV of the edge, that vertical distance falls to about 0.18 eV. The other spin's edge lies about 3.95 eV lower.", "HSE06 puts the conduction bottom at Γ, so the electrons' masses may differ from these.", "HSE06 puts the valence top at Γ, so the holes' masses may differ from these.", "The gap of these bands, 1.32 eV, is well under HSE06's, 3.27, so their edges may be other states than the real ones, or have other shapes.", "The remaining notes are on the crystal's structure and ground state.", "The ground state's moments on plutonium are the spins alone, without the orbital moments that spin–orbit coupling brings. The real moments on plutonium, and their order, may be quite different, or they may vanish.", "The magnetic order is undecided, since the lowest states are too close to rank with confidence.", "The gap depends on the order: in r²SCAN and on the same k-points, another state, with opposed spins and no net moment, has a gap that is 0.09 eV wider."], "on_the_method": {"known_error": "We have no test on magnets or on bands as narrow as its electrons' and holes', whose masses depend strongly on the functional, and whose real carriers often hop as small polarons."}}, "run_times": {"this_property": ["r²SCAN single point with band energies, 5 runs (12 atoms, 120 k-points, spin-polarised): from 35 s to 1.9 min (both of those: bands at 320 k-points) on 16 vCPUs, summing to 5.3 min.", "BoltzTraP2, band interpolation and Boltzmann transport (12 atoms, 8 bands, 55 irreducible k-points): 4 s on 4 vCPUs (AMD EPYC).", "Together these used 85 vCPU-minutes."]}}